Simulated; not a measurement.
{"formula": "TlPbI3", "space_group": "Cmcm", "property": "relaxed structure and ground state", "method": {"name": "vdW-DF-cx", "program": "VASP 6.6.1", "in_general": "The crystal is relaxed with density functional theory in VASP, a plane-wave PAW code, using vdW-DF-cx, a nonlocal van der Waals functional, with spin. DFT starts from a learned potential's guess (PET-MAD or PET-OMat) where that lies near the starting structure, and from the starting structure too where the guess goes far. A few collinear magnetic orders are tried wherever a moment survives, and the relaxation keeps the starting symmetry unless such an order lowers it. All this is at 0 K, for perfectly ordered crystals, without zero-point energy, spin–orbit coupling or a Hubbard U. VASP gives the energies, forces and stresses, and our own optimiser moves the atoms and the cell, with the stress corrected for the finite cutoff.", "caveats": ["Spin–orbit coupling, which is left out, may narrow this gap. In our tests on 186 insulators with lead, pooled over methods from PBE and r²SCAN to hybrids and G₀W₀, it took 0.3 eV off the gap in the median, and up to 1.4."]}, "values": {"volume_Å3_per_atom": 39.97, "density_g_per_cm3": 6.58, "formation_energy_eV_per_atom": -0.612, "band_gap_eV": 2.0, "least_direct_gap_eV": 2.0, "magnetic_order": "none"}, "structure": {"cell": {"a": 4.591, "b": 14.789, "c": 11.774}, "sites": [["Tl", "4c", 0, 0.2462, 0.25], ["Pb", "4a", 0, 0, 0], ["I", "4c", 0, 0.9192, 0.25], ["I", "8f", 0, 0.3543, 0.557]], "relaxed_in": "vdW-DF-cx", "starting_structure": "a measured one from the Crystallography Open Database", "before_relaxation": {"space_group": "Cmcm", "cell": {"a": 4.625, "b": 14.885, "c": 11.857}, "sites": [["Tl", "4c", 0, 0.2489, 0.25], ["Pb", "4a", 0, 0, 0], ["I", "4c", 0, 0.9224, 0.25], ["I", "8f", 0, 0.3564, 0.5565]]}}, "measured": ["Measured at an unlisted temperature: a = 4.625 Å, b = 14.885 Å and c = 11.857 Å (Zeitschrift für Naturforschung B 32, 975, 1977; COD 7221381). The relaxed volume is 2.1% smaller. In the measured cell, the relaxed fractional coordinates put every atom within 0.05 Å of its measured place."], "notes_on_the_results": {"notes": ["Relaxed TlPbI₃: space group Cmcm, 10 atoms in the primitive cell, 39.97 Å³ per atom, 6.58 g/cm³", "Neighbours: Tl has 8 I (2 at 3.44, 4 at 3.55 and 2 at 3.95 Å). Pb has 6 I (2 at 3.18 and 4 at 3.22 Å) [PbI₆ octahedron, angles 87 to 93°]. I1 has 2 Pb at 3.18 Å and 2 Tl at 3.44 Å. I2 has 2 Pb at 3.22 Å (91° apart) and 3 Tl (2 at 3.55 and 1 at 3.95 Å).", "Formation energy: −0.612 eV per atom, from hcp Tl (space group P6_3/mmc), fcc Pb (space group Fm-3m) and solid I₂ (space group Cmce).", "Magnetism: no moments survive from a start with parallel spins.", "Band gap (vdW-DF-cx): 2.00 eV, direct, at the zone-boundary point k = (0, 1, 0). Spin–orbit coupling, which is left out, may narrow this gap. In our tests on 186 insulators with lead, pooled over methods from PBE and r²SCAN to hybrids and G₀W₀, it took 0.3 eV off the gap in the median, and up to 1.4. Here k is in the reciprocal axes of the conventional cell."]}, "run_times": {"this_calculation": ["VASP, vdW-DF-cx single point (10 atoms, 12 k-points, spin-polarised, light settings): 68 s on 16 vCPUs (Intel Xeon).", "The learned potential PET-OMat, finite-difference Hessian to precondition DFT's relaxation, 2 runs (10 atoms): 8 to 9 s each on 4 vCPUs (Intel Xeon).", "VASP, vdW-DF-cx relaxation, 2 runs (10 atoms): 4.0 min (12 k-points, 5 steps) and 4.5 min (81 k-points, 3 steps) on 16 vCPUs (Intel Xeon).", "VASP, vdW-DF-cx single point with band energies (10 atoms, 24 k-points, bands at 55 k-points): 3.5 min on 16 vCPUs (AMD EPYC).", "Together these used 3.5 vCPU-hours."]}}